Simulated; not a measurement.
{"formula": "C15H14N2O", "space_group": "P-1", "property": "refractive index and optical absorption", "method": {"name": "r²SCAN+rVV10 by independent particles, moved to HSE06's gap, without excitons, local fields, phonons or spin–orbit coupling", "program": "dft", "known_error": "In our tests on three crystals of molecules or rare-gas atoms the refractive index was 6 to 9% too high, partly because their relaxed cells are denser than the measured ones."}, "notes": ["Local fields, which are strong in a molecule or a molecular ion, would lower the index most along its bonds, and can halve the birefringence, though they hardly changed a carbonate's.", "The onsets rest on HSE06's gap, which is too narrow in such crystals, and leave out excitons, which lower a real edge and so take back much of that error, or reverse it. In our two tests, that gap lay 0.3 and 0.4 eV above the measured edge of absorption.", "Coordinates of k are in the reciprocal axes of the conventional cell.", "The remaining notes are on the crystal's structure and ground state.", "In a crystal of molecules, the gap in r²SCAN+rVV10 was typically 35 to 45% narrower than by G₀W₀ in our tests."], "values": {"refractive_index_at_long_wavelengths": 1.77, "electronic_permittivity": 3.14, "refractive_index_at_589_nm": 1.81, "refractive_index_at_589_nm_by_polarisation": {"at 27° from c": 1.66, "at 27° from b": 1.85, "at 28° from a": 1.92}, "birefringence_at_long_wavelengths": 0.241, "birefringence_at_589_nm": 0.265, "abbe_number": 27, "onset_of_direct_absorption_at_1_per_μm_eV": 5.05, "onset_above_band_gap_eV": 0.17, "onset_of_direct_absorption_at_10_per_μm_eV": 5.23, "direct_absorption_at_589_nm_per_μm": 0, "efficiency_of_an_ideal_solar_cell_0.5_μm_thick_by_direct_absorption_percent": 0.0}, "structure": {"cell": {"a": 6.233, "b": 8.533, "c": 11.063, "alpha": 87.14, "beta": 76.85, "gamma": 83}, "sites": [["C", "2i", 0.0228, 0.4398, 0.2162], ["C", "2i", 0.0216, 0.6439, 0.6521], ["C", "2i", 0.0362, 0.2442, 0.0507], ["C", "2i", 0.0522, 0.8171, 0.652], ["C", "2i", 0.0946, 0.1398, 0.6449], ["C", "2i", 0.1148, 0.911, 0.3345], ["C", "2i", 0.1347, 0.0715, 0.331], ["C", "2i", 0.1468, 0.3384, 0.1099], ["C", "2i", 0.1525, 0.1503, 0.9525], ["C", "2i", 0.2608, 0.8693, 0.6331], ["C", "2i", 0.2818, 0.0301, 0.6294], ["C", "2i", 0.3359, 0.4804, 0.6758], ["C", "2i", 0.3762, 0.3363, 0.0702], ["C", "2i", 0.3811, 0.1485, 0.9135], ["C", "2i", 0.4927, 0.2417, 0.9723], ["H", "2i", 0.0652, 0.0793, 0.9055], ["H", "2i", 0.1172, 0.5388, 0.222], ["H", "2i", 0.1165, 0.3688, 0.3911], ["H", "2i", 0.1115, 0.265, 0.6383], ["H", "2i", 0.1416, 0.755, 0.9173], ["H", "2i", 0.2603, 0.8246, 0.3238], ["H", "2i", 0.2312, 0.4242, 0.8598], ["H", "2i", 0.2973, 0.112, 0.3168], ["H", "2i", 0.3074, 0.5721, 0.503], ["H", "2i", 0.3296, 0.758, 0.06], ["H", "2i", 0.4084, 0.7843, 0.6173], ["H", "2i", 0.4447, 0.0704, 0.6116], ["H", "2i", 0.463, 0.4101, 0.1157], ["H", "2i", 0.4716, 0.0754, 0.8372], ["O", "2i", 0.4734, 0.5884, 0.347], ["N", "2i", 0.2035, 0.503, 0.7921], ["N", "2i", 0.2213, 0.5464, 0.5912]], "relaxed_in": "r²SCAN+rVV10", "starting_structure": "a measured one from the Crystallography Open Database"}, "ground_state": {"method": "r²SCAN+rVV10", "program": "dft", "energy_above_hull_meV_per_atom": 150, "magnetic_order": "none"}, "notes_on_the_results": {"notes": ["Every transition is moved up by 0.80 eV, which makes the least direct gap 4.88 eV, as in HSE06. That is also its band gap.", "The transition across r²SCAN+rVV10's least direct gap, at the zone-boundary point k = (0, 0, 0.5), is forbidden or nearly so: its Kane energy 2|p|²/m is under 0.01 eV. The first transition at that point whose mean Kane energy is 1 eV or more lies 0.68 eV higher.", "Some polarisation reaches 1 per μm at 4.92 eV, and at 5.15 eV all of them do, a spread of 0.23 eV. The first polarisation lies nearly perpendicular to the ab plane and the last at 32° from a, 64° apart. In between, the strongest absorption falls back to 1.7 per μm, at 5.02 eV.", "Up to 12 eV, the mean ε₂, smoothed by 0.1 eV, has peaks of 8.0 at 6.0 eV and 1.5 at 8.0 eV."]}, "run_times": {"this_property": ["HSE06 single point with band energies (64 atoms, 12 k-points, bands at 6 k-points): 42 s on 16 vCPUs (Intel Xeon).", "r²SCAN+rVV10 single point with independent-particle optics (64 atoms, 32 k-points, 235 bands, k·p interpolation between the k-points): 28 s on 16 vCPUs (AMD EPYC).", "r²SCAN+rVV10 single point with independent-particle optics (64 atoms, 32 k-points, 1 k-point for the optics, 93 empty bands): 50 s on 16 vCPUs (Intel Xeon).", "Together these used 32 vCPU-minutes."]}}